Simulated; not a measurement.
{"formula": "Ca3La3Si4", "space_group": "Amm2", "property": "optical response and colour of a metal", "method": {"name": "r²SCAN", "program": "dft", "known_error": "In our tests on 21 metals, its reflectance near 633 nm missed the measured one by 4 percentage points in the median, but by 19 to 28 in copper, TiN and AuAl₂, and in an earlier test by 38 in VN."}, "notes": ["The spectrum is that of independent particles, without local fields or spin–orbit coupling. The free electrons' damping isn't calculated, but taken as 0.1 eV. The transitions between bands are smeared by 0.1 eV, and their lifetimes, which would smooth peaks and dips, are left out.", "A reflectance is a flat surface's at normal incidence, and the colour is that of its mirror reflection in daylight. They and ε are means over polarisations. The film is free-standing and has that mean ε, and the sunlight is AM1.5G. The sphere is far smaller than the wavelength, and a value for a range is a mean over photon energy.", "r²SCAN misplaces the f levels of La, so the transitions from or to them are unreliable.", "The lowest plasmon is taken as the first energy at which ε₁ rises through zero with an ε₂ under 2, or under 5 if that zero is sharp. The strongest peak of energy loss can lie far higher. Over 8 eV ε₁ often grazes zero, so the plasmon can be many eV wide, and another zero could have counted. Its energy hasn't been tested against measurement."], "values": {"unscreened_plasma_energy_of_free_electrons_eV": 1.62, "least_unscreened_plasma_energy_over_polarisations_eV": 1.15, "polarisation_of_plasmon_and_onset": "along c", "lowest_plasmon_eV": 12.72, "interband_onset_eV": null, "reflectance_percent": {"450 nm": 49, "550 nm": 48, "633 nm": 48, "650 nm": 47}, "permittivity_at_633_nm": {"ε1": 7.4, "ε2": 18}, "interband_ε2": {"0.5 eV": 15, "0.75 eV": 10, "1 eV": 12, "1.25 eV": 15, "1.5 eV": 20, "2 eV": 19, "3 eV": 11, "5 eV": 7.1}, "colour_CIELAB": {"L*": 75, "a*": 0, "b*": 0, "C*": 0}, "sunlight_absorbed_by_an_opaque_piece_percent": 54, "daylight_through_a_10_nm_film_percent": 26, "width_of_hyperbolic_range_eV": 0.0, "absorption_of_a_small_sphere_in_water_um2_per_um3": {"400 to 700 nm": 16, "700 to 1350 nm": 4.0}, "mean_interband_ε2_from_800_to_2500_nm": 14}, "structure": {"cell": {"a": 4.535, "b": 10.972, "c": 11.002}, "sites": [["Ca", "2a", 0, 0, 0], ["Ca", "4e", 0.5, 0.2472, 0.0731], ["La", "2a", 0, 0, 0.6498], ["La", "4d", 0, 0.1771, 0.3234], ["Si", "2b", 0.5, 0, 0.2144], ["Si", "2b", 0.5, 0, 0.4342], ["Si", "4e", 0.5, 0.1107, 0.8228]], "relaxed_in": "r²SCAN", "starting_structure": "a calculated one from the Alexandria database"}, "ground_state": {"method": "r²SCAN", "program": "dft", "energy_above_hull_meV_per_atom": 27, "magnetic_order": "none"}, "notes_on_the_results": {"notes": ["The free electrons' plasma energy is 1.62 eV (1.1 along a, 1.7 along b and 1.9 along c). The plasmon is given for light polarised along c, where the crystal conducts best. That polarisation's ε₁ first rises through zero at 0.47 eV, but with an ε₂ of 13 that is too damped to count as a plasmon. The lowest zero that is sharp, or has little loss, is the plasmon at 12.72 eV.", "Up to 8 eV, the mean ε₂ of the transitions between bands has a local peak of 21 at 1.5 eV. For light polarised along c, the ε₂ of the transitions between bands is already over 1 at 0.3 eV, the lowest energy that is looked at, so no onset is given. A clear window, in which it stays under 1 just above the plasmon, is looked for only where the plasmon lies under 5 eV.", "At 633 nm, depending on the polarisation, it reflects 48% along a, 51% along b and 45% along c, a contrast of 6 points.", "The absorption of a small sphere of it in water has no strong, clear peak between 0.5 and 5 eV, but rises to 54 μm² per μm³ by 5 eV. The sphere's plasmon needs ε₁ near −3.5 and a small ε₂.", "From 3.27 eV to 4.61 eV, ε₁ is negative for one polarisation and positive for another, and that is the widest of several such stretches. But to count as hyperbolic it has to be larger in size than ε₂ in both, and no such range is 0.05 eV wide. Within that stretch it comes nearest at 3.56 eV, where ε is 2.3 + 8.1i along a, −1.7 + 8.5i along b and 0.16 + 8.1i along c."]}, "run_times": {"this_property": ["r²SCAN single point with independent-particle optics (10 atoms, 216 k-points, 166 bands, k·p interpolation between the k-points): 3.0 min on 4 vCPUs (AMD EPYC)."]}}